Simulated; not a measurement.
{"step": "Rh(cod)(Cp)* + O* → Rh(cyclo[CH2CH2CHCHCH2CHCHCH])(Cp)* + OH*", "covered_by": "O*, 14 in the cell, or 7.9 a nm²", "abbreviations": {"cod": "1,5-cyclooctadiene, C8H12", "Cp": "cyclopentadienyl, C5H5"}, "face": "Rh(211)", "about": "Part of a network of reactions for the thermal atomic layer deposition of Rh on itself. The slab was cut from the crystal at rev-vdW-DF2's lattice (a = 3.811 Å), and is 8.4 Å thick, with its lowest 50% of atoms held. It has (111) terraces three atoms wide, between (100) steps. In rev-vdW-DF2's tests of this slab with Cl, CO and an adatom, a finer k-mesh than the energies' moved an energy of adsorption by up to 0.02 eV (1.3%), a wider cell (where the site was the same) by 0.006 eV (0.4%), and more held layers by 0.03 eV (1.7%), where the percentages are of those energies' mean size. The clean slab has no moment in rev-vdW-DF2, but r²SCAN+rVV10 has a magnetic state that is 2 meV an atom lower, which isn't used.", "method": "Plane-wave PAW DFT in our DFT code. rev-vdW-DF2 made the structures and vibrations, from starts that learned potentials proposed, and r²SCAN+rVV10, optB88-vdW and RPBE are single points on those structures. optB88-vdW is close kin to rev-vdW-DF2, so their agreement shows little. RPBE has no dispersion, so it binds large fragments too weakly, to the slab and to each other. A star marks what is adsorbed. Energies are electronic, with no zero-point energy unless they say so. PET-MAD ran with D3 dispersion. The slab is Rh120, with its lowest 60 atoms held, in a cell of 1.78 nm² by 27.5 Å, with a dipole correction. Its k-mesh is 2×2 shifted for structures and 2×2 shifted for energies, which are extrapolated from a Gaussian smearing of 0.2 eV. Each energy had a search for lower electronic states. rev-vdW-DF2's also tested for a magnet, and the other methods have spin only where it found one. In a bond or a structure the slab's atoms are marked (s) and the layer's (l), and z is from the slab's highest atom under the layer alone. Atoms count as bonded within 1.22 times the sum of their covalent radii plus 0.1 Å, and hollows of different stacking aren't told apart. Wavenumbers are with the slab held still, so by the reduced mass the stretch of a bond to one of its atoms is too low, by up to about half where that atom is much the lighter. The layer is held still too, so the stretch of a heavy atom's bond to one of its light atoms can be several times too low. The layer's copies are spectators, and whatever the equation names is added to them. Every structure has that same count, which stay whole on the slab but are arranged anew, and its energy is taken against the layer alone, as its own search arranged it, which needn't be the lowest way. What is added can squeeze the spectators into the rest of a small cell, which can cost more than on a wide face at this coverage. Only a metal atom that is added, bare or in a complex, may bond to spectators, and not if one of its ligands is their like. Any other bond to one counts as another species, and so as another step. Whether such a layer would form, or last at a process's temperature, isn't tested here. Each reactant and product is at its lowest found, in a cell of its own with the whole layer. But Rh(cod)(Cp)* was sought by landing the free molecule, so a lower form may lie behind a barrier. A path may pass through such a form, and the values still count from the given one.", "the_layer_alone_in_rev-vdW-DF2": {"copies_by_their_bonds": {"O to 3 Rh": 13, "O to 2 Rh": 1}}, "search": "The learned potential PET-MAD began 18 scans and 40 guesses with the bonds half made, tried tops in 64 further arrangements of the spectators, and refined the lowest. DFT tried 3 of its lowest paths, and a lower one may exist. Moves between sites, of the spectators too, are taken to be faster than the step.", "known_errors": ["Against 15 barriers of small molecules on Ru, Rh, Ir and NiAl, derived from measurements (three are those of functionals that match molecular beams, one of them RPBE), the mean absolute error was 0.41 eV (46% of the mean size) in rev-vdW-DF2, 0.50 (55%) in r²SCAN+rVV10, 0.35 (39%) in optB88-vdW and 0.16 (18%) in RPBE. On average rev-vdW-DF2 put the 7 from the gas 0.56 eV (77%) too low, the 5 splittings on the surface 0.29 eV (31%) too low and the 3 recombinations 0.28 eV (22%) too high. In rev-vdW-DF2, 29 differences between them of over 0.2 eV (0.87 on average) were 58% off, and 86% had the right sign. So rev-vdW-DF2 missed our pass mark (0.2 eV and 25%, with differences under 50% off and 85% right in sign). RPBE met it. Trends between faces are barely tested. No measured case had a halogen, a precursor or a large ligand, or was on Mo or a silicide.", "In all 26 whole reactions that were checked against tabulated enthalpies (of metal halides, carbonyls and RuO₄), all four methods put the way from the gaseous precursor to the film too far uphill, by a mean 1.6 to 1.9 eV a molecule (47% to 57% of the mean size). Their spread doesn't show this error, and how it's shared among the steps is unknown.", "That check is of clean faces. Among spectators only two values were checked, water's binding among O on Ru and CO's barrier to burning among O on Rh (with 0.44 of a layer, against the measured 0.5), and the mean absolute error was 0.18 eV (20% of the mean size) in rev-vdW-DF2, 0.33 (37%) in r²SCAN+rVV10, 0.18 (21%) in optB88-vdW and 0.27 (30%) in RPBE. These are too few for a pass.", "A lower arrangement may exist. A fragment that is no step's reactant has seldom had such a start.", "Of 161 random states and tops on covered faces, a search twice as long from another seed found one lower by over 0.1 eV for 29 (18%), by 1.12 eV at most, and only a higher one for 25. It found one for 1 of the 2 that had none.", "In 14 random cases with no spin in the narrower cells, VASP's r²SCAN+rVV10 gave the saddles' heights over their two ends within 0.008 eV of this program's on average (1.0% of their mean size), and 0.04 eV at worst."], "outcome": "The top is a saddle that was converged on DFT's forces, with a negative curvature along its mode. DFT relaxations from its two sides gave the structures before and after it. Those could stop at 0.05 eV/Å, so either may be a shelf and no true minimum.", "top_above_the_reactants_eV": {"covered": {"rev-vdW-DF2": 1.07, "optB88-vdW": 0.93}, "clean": {"rev-vdW-DF2": 1.24, "r²SCAN+rVV10": 1.27, "optB88-vdW": 1.31, "RPBE": 1.34}}, "rise_of_the_top_from_the_clean_face_eV": {"rev-vdW-DF2": 2.81, "r²SCAN+rVV10": 3.22, "optB88-vdW": 2.43, "RPBE": 0.94, "range": "2.28 eV, 97% of their mean size (0.79 eV without RPBE)", "signs": "agree"}, "rates": {"about": "By transition-state theory, at kT/h over the highest in free energy of the top and the two sides, with no tunnelling, diffusion or count of equivalent paths. Where two fragments meet, a constant is per site, and is to be multiplied by both coverages. The adsorbate's atoms vibrate harmonically on a rigid slab, with imaginary modes and those under 50 cm⁻¹ raised to that, which understates the entropy of what is loosely bound. They leave out the layer's own vibrations and the entropy of its arrangements. The products apart have no energy here, so no rise to them is counted.", "°C": [200, 300, 400], "forward": {"rev-vdW-DF2_zero_point_change_to_the_top_eV": -0.07, "rev-vdW-DF2_prefactor_over_the_top_at_300_°C_per_s": "7.2e+14", "log10_rate_constant_per_s": {"rev-vdW-DF2": [4.1, 6.1, 7.4], "r²SCAN+rVV10": [-2.1, 1.0, 3.1], "optB88-vdW": [5.5, 7.2, 8.4], "RPBE": [13.0, 13.1, 13.1], "range": [15.1, 12.1, 10.0], "range_without_RPBE": [7.6, 6.2, 5.3]}}}, "in_rev-vdW-DF2": {"apart": {"Rh(cod)(Cp)*": "Rh to 5 Rh; C to 1 Rh (×5)", "O*": "O to 3 Rh"}, "along_the_path": {"before": {"eV_against_the_top_on_the_structures_mesh": -0.32, "parting_C6–H7_Å": 1.11, "forming_H7–O32_Å": 2.27, "bonded": "O to 2 Rh"}, "top": {"eV_against_the_top_on_the_structures_mesh": 0.0, "parting_C6–H7_Å": 1.28, "forming_H7–O32_Å": 1.34, "bonded": "O to 2 Rh"}, "after": {"eV_against_the_top_on_the_structures_mesh": -1.0, "parting_C6–H7_Å": 2.46, "forming_H7–O32_Å": 0.98, "bonded": "O to 2 Rh"}}, "at_the_top": {"bonds_to_the_slab_Å": {"O32–Rh(s)": [1.95, 2.0]}, "own_bonds_Å": {"Rh1–C2": 2.16, "Rh1–C4": 2.15, "C2–C4": 1.42, "C4–C6": 1.46, "C6–H7": 1.28, "C6–C9": 1.54, "Rh1–C12": 2.21, "C9–C12": 1.51, "Rh1–C14": 2.18, "C12–C14": 1.41, "C14–C16": 1.51, "C2–C19": 1.52, "C16–C19": 1.53, "Rh1–C22": 2.24, "Rh1–C24": 2.22, "C22–C24": 1.42, "Rh1–C26": 2.21, "C24–C26": 1.44, "Rh1–C28": 2.27, "C26–C28": 1.43, "Rh1–C30": 2.23, "C22–C30": 1.44, "C28–C30": 1.43}, "bader_charge_e": 0.05, "bader_charges_e": {"Rh1": 0.52, "C2": -0.07, "C4": -0.1, "C6": -0.1, "C9": 0.06, "C12": -0.1, "C14": -0.07, "C16": 0.06, "C19": 0.06, "C22": -0.07, "C24": -0.08, "C26": -0.1, "C28": -0.07, "C30": -0.09, "O32": -0.75}, "work_function_eV": {"the_layer_alone": 5.82, "with_it": 4.43}, "wavenumbers_cm-1": "985i 22 31 42 51 63 72 91 109 145 169 214 234 289 297 313 325 332 342 363 368 418 446 484 544 555 565 569 675 684 699 773 785 796 800 808 810 821 841 848 858 861 886 908 912 938 957 974 979 985 1002 1015 1039 1043 1061 1090 1101 1130 1153 1172 1203 1210 1228 1245 1271 1290 1310 1321 1329 1333 1336 1356 1375 1396 1411 1423 1433 1449 1465 1474 2907 2954 2960 2966 2979 2991 3014 3017 3021 3034 3047 3110 3120 3130 3147 3154", "to_the_nearest_spectators_Å": ["H5–O(l) 2.56", "C2–O(l) 2.76", "H31–O(l) 2.78"]}}, "notes": ["Some of the clean face's values are from a cell of another width.", "The two faces' tops are bound in unlike ways, so their difference includes a change of path.", "Where a top lies below the reactants or the products, the barrier is only the rise to the higher of those."], "doubts": ["Some of these results are doubtful; see the notes after them."], "notes_on_the_results": {"doubts": ["Rh(cod)(Cp)*, with the layer, moves an atom of the slab by about 0.81 Å, so it doesn't simply lie on the face as that was cut.", "Rh(cod)(Cp)* has a ring that lies on the surface, and holds its Rh by only one carbon, so it's well on the way to splitting.", "Rh(cod)(Cp)* on the clean face has a ring that lies on the slab, and holds its Rh by only one carbon, so it's well on the way to splitting."]}, "run_times": ["a search for a fragment's layers with the learned potential PET-MAD (160 atoms): 5,590 s on 16 vCPUs (Intel Xeon).", "anneals by molecular dynamics, and relaxations with a learned potential, and not DFT (134 atoms): 45 s on one shared H100.", "relaxations with a learned potential, and not DFT (134 atoms): 1 s on one shared H100.", "rev-vdW-DF2 relaxation of a slab in our DFT code, 5 runs (134 atoms): 206 to 1,100 s each on 16 vCPUs (AMD EPYC, Intel Xeon).", "rev-vdW-DF2 single point on a slab in our DFT code, with a search for lower electronic states, 4 runs (134 to 166 atoms): 84 to 604 s each on 16 vCPUs (AMD EPYC).", "a search for a fragment's poses with the learned potential PET-MAD (151 atoms): 1,930 s on 16 vCPUs (Intel Xeon).", "a search for a step's saddles with the learned potential PET-MAD, 2 runs (152 to 166 atoms): 2,385 to 4,264 s each on 16 vCPUs (AMD EPYC, Intel Xeon).", "a search for a fragment's poses among spectators with the learned potential PET-MAD (165 atoms): 2,946 s on 16 vCPUs (AMD EPYC).", "rev-vdW-DF2 search for a saddle and its ends in our DFT code, with the learned potential PET-MAD choosing the steps (166 atoms): 4,706 s on 16 vCPUs (AMD EPYC).", "r²SCAN+rVV10 single point on a slab in our DFT code, with a search for lower electronic states, 2 runs (134 to 166 atoms): 462 to 945 s each on 16 vCPUs (AMD EPYC, Intel Xeon).", "optB88-vdW single point on a slab in our DFT code, with a search for lower electronic states, 2 runs (134 to 166 atoms): 98 to 299 s each on 16 vCPUs (AMD EPYC, Intel Xeon).", "RPBE single point on a slab in our DFT code, with a search for lower electronic states, 2 runs (134 to 166 atoms): 69 to 77 s each on 16 vCPUs (AMD EPYC).", "rev-vdW-DF2 force constants of an adsorbate by finite differences in our DFT code, 6 runs (166 atoms): 2,052 to 3,323 s each on 16 vCPUs (AMD EPYC, Intel Xeon)."]}